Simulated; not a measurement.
{"formula": "NdSbTe", "space_group": "P4/nmm", "property": "Seebeck coefficient against doping and temperature", "of": {"carriers": "holes"}, "method": {"name": "Boltzmann equation at a constant relaxation time, on HSE06's bands without spin–orbit coupling, as our own script fitted them to its levels and r²SCAN's", "program": "Our DFT code and BoltzTraP2 26.3.1", "known_error": "In our tests on five undoped semimetals at 300 K, it had the wrong sign in two, and missed the measured coefficients by 8 to 79 μV/K, while it gave another, Fe₂VAl, a false gap of about 1 eV. In later tests with our DFT code on ScAs and WSi₂, whose bands overlap by over 1 eV, it had the right signs, and missed their small coefficients by up to 7 μV/K. Our only test on a doped crystal whose bands overlap by over 0.1 eV in r²SCAN was Cu₃SbSe₄, which is really a semiconductor, and there it missed measured coefficients by up to 370 μV/K. Those tests were with spin–orbit coupling."}, "notes": ["BoltzTraP2 interpolated the bands from 641 k-points that symmetry leaves distinct, and misses further points near the edges by about 30 meV.", "Each mass is that of one parabolic band with as many holes and the same conductivity or Seebeck coefficient. Those are of the holes alone, and count the undoped crystal's own among them.", "While one sign of carrier conducts, the coefficient depends on how the relaxation time changes with energy, and not on its length. The second set of values has scattering in proportion to the density of states, which in doped crystals missed measurements by more, nearly always falling short, and sometimes had the wrong sign. Among undoped semimetals it had the measured sign in CoSi, NbP, NbAs, TaAs and ScAs, but on r²SCAN's bands not in Fe₂VAl.", "Doping only moves the Fermi level in the static crystal's bands, which is crude at 10²¹ per cm³. Phonon drag and polarons are left out, and whether the crystal can be so doped or so heated isn't calculated.", "The remaining notes are on the crystal's structure and ground state.", "Nd is calculated as trivalent, with its 4f electrons held in the core, so their moment and levels are left out. Its PAW file is pslibrary's, regenerated with an added f projector that was set by agreement with VASP.", "The ground state's values with spin–orbit coupling are our DFT code's without it, plus the changes that VASP finds in r²SCAN, since our DFT code can't add it with our PAW files that hold 4f electrons in the core."], "caution": "Some of these results are doubtful; see the notes after them.", "structure": {"origin_choice": 2, "cell": {"a": 4.32, "c": 9.549}, "sites": [["Nd", "2c", 0.25, 0.25, 0.2757], ["Sb", "2a", 0.75, 0.25, 0], ["Te", "2c", 0.25, 0.25, 0.6234]], "relaxed_in": "r²SCAN+rVV10", "starting_structure": "a calculated one from the Materials Project"}, "values": {"seebeck_coefficient_microvolt_per_K": null}, "ground_state": {"method": "r²SCAN+rVV10", "program": "our DFT code", "energy_above_hull_meV_per_atom": 0, "magnetic_order_without_4f_moments": "none"}, "notes_on_the_results": {"notes": ["The interpolation misses further points near the edges by about 30 meV, which is more than our check allows. So the figures are only a guide, and aren't counted as this crystal's values.", "The bands are r²SCAN's, corrected by a fit to HSE06's own levels at 78 k-points. Near the edges the fit misses a point that is left out of it by about 9 meV, on average.", "The bands have an overlap of 0.32 eV, against an overlap of 0.25 eV in r²SCAN. A narrow gap or an overlap can change much with the method, and these results with it. The 4f electrons of Nd are held in the core. That leaves out their moments, which would scatter the carriers, and their levels, which may lie in the gap and trap them.", "Within 0.3 eV of their top, the valence bands have maxima at a point near k = (0.3, 0.12, 0.5) (8 valleys), at a point near k = (0.4, 0.05, 0.5) (4 valleys, 0.07 eV lower), at a point near k = (0.12, 0.12, 0) (4 valleys, 0.12 eV lower), at a point near k = (0.26, 0.06, 0.12) (16 valleys, 0.13 eV lower) and further off at other points. Here k is in the reciprocal axes of the conventional cell. Valleys with a barrier of under 15 meV between them count as one.", "These bands leave out spin–orbit coupling, which our DFT code can't give with the PAW files that we made to hold 4f in the core. It would change the coefficient wherever it splits or moves a band's edge. In VASP's r²SCAN, the bands have an overlap of 0.29 eV with it, and an overlap of 0.34 eV without.", "If the real crystal has a gap, even HSE06 may leave it too narrow or closed, since the structure was relaxed without one, which can move the bonds that set it.", "The undoped crystal's own electrons and holes change the coefficient by 10 μV/K or more up to 10²¹ per cm³ at 300 K, up to 10²¹ at 600 K and up to 10²¹ at 900 K, and the second set's often at heavier doping and lower temperature too. Those values, of which some even have their sign reversed, hang on the overlap, and on giving electrons and holes the same relaxation time.", "The undoped values hang on the overlap, and the coefficient above all on the assumption that electrons and holes have the same relaxation time. At 300 and 600 K the two sets disagree even in its sign, so the bands alone don't settle it.", "The values without an axis are for grains of all orientations side by side. It can conduct under 5% as well along c as it does at best, so the coefficient there is of little use, and a few carriers of the other sign can set it.", "The highest power factor is sought among the dopings of 10¹⁷ to 10²¹ per cm³ that give the coefficient the carriers' own sign, and leave the Fermi level within 0.5 eV of the overlap. At 900 K it is still rising at one of those limits. At 300, 600 and 900 K its coefficient is under 100 μV/K in size, so the carriers' own conduction of heat would leave a poor thermoelectric."]}, "run_times": {"this_property": ["Our DFT code, r²SCAN single point, 2 runs (6 atoms): 7 s (64 k-points) and 10 s (216 k-points) on 4 vCPUs (AMD EPYC).", "Our DFT code, r²SCAN single point with band energies, 8 runs (6 atoms): from 7 s (100 k-points, bands at 10 k-points) to 17 s (128 k-points, bands at 92 k-points) on 4 vCPUs (AMD EPYC), summing to 90 s.", "Our DFT code, r²SCAN single point with band energies, 3 runs (6 atoms): from 8 s (100 k-points, bands at 260 k-points) to 9 s (100 k-points, bands at 271 k-points) on 16 vCPUs (AMD EPYC), summing to 26 s.", "Gaussian-process model of a hybrid's correction to the bands, 4 runs: 2 to 3 s each on 4 vCPUs (AMD EPYC), summing to 11 s.", "Our DFT code, HSE06 single point with band energies, 3 runs (6 atoms, 75 k-points, light settings): from 3.0 min (bands at 20 k-points) to 4.1 min (bands at 26 k-points) on 16 vCPUs (AMD EPYC), summing to 10 min.", "BoltzTraP2, band interpolation and Boltzmann transport (6 atoms, 6 bands, 641 irreducible k-points): 20 s on 4 vCPUs (AMD EPYC).", "BoltzTraP2, band interpolation and search for valleys (6 atoms, 6 bands, 641 irreducible k-points): 15 s on 4 vCPUs (AMD EPYC).", "Together these used 3.0 vCPU-hours."]}}